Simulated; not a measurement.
{"property": "XPS core-level shifts at a defect", "host": "monoclinic HfO₂", "formula": "HfO2", "space_group": "P2_1/c", "defect": "La on a site of Hf next to Nb on a site of Hf", "symbol": "La_Hf–Nb_Hf(0)", "charge": 0, "series": ["Core-level shifts of Nb in monoclinic HfO₂", "Core-level shifts of the host's atoms around a guest on a site of Hf next to Nb on a site of Hf in monoclinic HfO₂"], "method": "Every value is calculated by DFT, and not measured, in the plane-wave PAW program VASP 6.6.1. The cell has 144 sites, on a lattice from r²SCAN in our DFT code, with one mean-value k-point, a cutoff of 410 eV and the PAW files Hf_sv_GW, La, Nb_sv and O. The start is the lowest state of this charge in an earlier search of many sites, shapes and spins, in r²SCAN and HSE06. Its relaxation is in the meta-GGA r²SCAN, as a closed shell. That state's bonds, charges and core levels are used to choose at most three atoms, within 5.5 Å of the defect. On that structure, r²SCAN, the screened hybrid HSE06 and the GGA PBEsol give each one's binding energy as the difference of two total energies (ΔSCF), without and with a whole core hole. Its electron leaves the cell, the valence electrons relax, and the atoms and the other core electrons are held. The hole has no spin, and there is no spin–orbit coupling. Such an energy holds a constant of the PAW file, so only its shift is given, from a reference in the same supercell. Our own code aligns each cell with the perfect one by its far atoms' core levels, and takes out the potential of a charged defect's images, as Kumagai and Oba's point charges (Phys. Rev. B 89, 195205) in the crystal's calculated static permittivity. Bader charges are from critic2, with the smooth valence density summed in the whole density's basins, so they can differ from all-electron ones. The warm-ups start from neutral atoms' density, which in a charged cell draws a harmless warning from VASP's mixer (BRMIX).", "definitions": "A positive shift is to a higher binding energy. It's that between two peaks of one sample, with one Fermi level, in the limit of few defects. A defect that moves the Fermi level also moves all the peaks together, which isn't counted. A charged defect's own potential is counted, with no screening by free carriers or by a nearby defect of the other sign. The initial-state part is from the Kohn–Sham core level in the ground state, and the screening part is the rest, which is negative where the electrons screen the hole better than at the reference. The final state is the one that an SCF with a closed shell reached, and there are no satellites, widths or intensities. Few atoms lie beside a dilute defect, so a shift doesn't show that its peak could be seen. A small v is a vacancy.", "lab_check": "This method missed its lab check, whose mark was a mean miss of 25%. On 36 shifts of a host's atom with one or two known bonds changed, r²SCAN's mean miss was 0.63 eV, or 56% of the measured shifts' mean size (59% in HSE06 and 52% in PBEsol). Of the 34 that were measured at 0.3 eV or more, it gave 33 the right sign and 1 almost no shift, but it gave the smaller shift of Si–H in silicon the wrong sign. All are lines of O, C, Si, Ge or As, so no metal's line was checked, and none was measured at a lone defect in a bulk crystal. They are of the same bond at a surface, at an interface or in a film, where its strain, screening and charge differ. Our shift was too large in 13 of the 14 where our defect was charged (mostly O–H), and too small in 15 of the 22 where it was neutral. On 6 shifts between two forms of a guest, mostly in heavily doped or implanted samples, r²SCAN's mean miss was 2.55 eV (89%), with every sign right. Most of that miss is from two shifts in SiO₂ between forms of opposite charge, which it made about 2.5 times too large.", "known_error": "In our tests in r²SCAN, a cell about twice as large moved 35 shifts at 16 charged defects by a mean 0.02 eV (1.5% of their mean size) and at most 0.08, and 12 shifts at 6 neutral ones by a mean 0.04 eV (6%) and at most 0.15, at a deep defect in silicon. A cutoff of 600 eV with harder PAW files for the light elements moved 20 shifts by a mean 0.01 eV (0.7%). Like atoms' core levels in the perfect cells differ by up to 0.04 eV, and mostly by under 0.01, so a shift of under 0.1 eV means little. Searching 61 defects again, with three times the random moves, found a lower state at 7 of their 183 stable charges (4%).", "notes": ["La's own line isn't given, as charge that falls into its 4f shell splits that line."], "lines": [{"line": "Nb 3d", "atom": "Nb2", "which": "the defect's own Nb", "neighbours_in_r²SCAN": "7 O at 1.87 to 2.24 Å", "Bader_charge_in_r²SCAN_e": 2.81, "against": "the line of Nb_Hf(+1) in the same crystal", "shift_eV": {"r²SCAN": -0.34, "HSE06": -0.36, "PBEsol": -0.32}, "agreement_between_methods": "The three methods agree on the sign. They span 0.04 eV, or 12% of their mean size.", "parts_in_r²SCAN_eV": {"initial_state": -0.37, "screening": 0.03}, "alignment_and_images_included_in_r²SCAN_eV": -0.1, "reference_sites_in_r²SCAN": [{"neighbours": "7 O at 1.93 to 2.24 Å", "Bader_charge_e": 2.83}]}, {"line": "O 1s", "atom": "O3", "which": "the O whose bonds the defect changes most, or one of several such, which is on or near a site of its own, 1.9 Å from the nearest part of the defect", "neighbours_in_r²SCAN": "1 Nb at 1.87 Å, 1 Hf at 2.17 Å and 1 La at 2.32 Å", "Bader_charge_in_r²SCAN_e": -1.19, "against": "the line of O on the same kind of site in the perfect crystal", "shift_eV": {"r²SCAN": 0.15, "HSE06": 0.18, "PBEsol": 0.14}, "shift_from_the_mean_line_of_all_its_sites_eV": {"r²SCAN": -0.09, "HSE06": -0.08, "PBEsol": -0.1}, "agreement_between_methods": "The three methods agree on the sign. They span 0.04 eV, or 26% of their mean size.", "parts_in_r²SCAN_eV": {"initial_state": 0.44, "screening": -0.29}, "alignment_and_images_included_in_r²SCAN_eV": 0.09, "reference_sites_in_r²SCAN": [{"share": 0.5, "neighbours": "4 Hf at 2.14 to 2.25 Å", "Bader_charge_e": -1.35, "shift_from_the_mean_eV": 0.24}, {"is_this_atom's": true, "share": 0.5, "neighbours": "3 Hf at 2.04 to 2.14 Å", "Bader_charge_e": -1.29, "shift_from_the_mean_eV": -0.24}]}, {"line": "O 1s", "atom": "O4", "which": "of the O at and around the defect, the one with the largest initial-state shift, which is on or near a site of its own, 1.9 Å from the nearest part of the defect", "neighbours_in_r²SCAN": "1 Nb at 1.95 Å and 2 Hf at 2.13 to 2.18 Å", "Bader_charge_in_r²SCAN_e": -1.23, "against": "the line of O on the same kind of site in the perfect crystal", "shift_eV": {"r²SCAN": 0.4, "HSE06": 0.44, "PBEsol": 0.37}, "shift_from_the_mean_line_of_all_its_sites_eV": {"r²SCAN": 0.16, "HSE06": 0.18, "PBEsol": 0.13}, "agreement_between_methods": "The three methods agree on the sign. They span 0.07 eV, or 17% of their mean size.", "parts_in_r²SCAN_eV": {"initial_state": 0.65, "screening": -0.25}, "alignment_and_images_included_in_r²SCAN_eV": 0.09, "reference_sites_in_r²SCAN": [{"share": 0.5, "neighbours": "4 Hf at 2.14 to 2.25 Å", "Bader_charge_e": -1.35, "shift_from_the_mean_eV": 0.24}, {"is_this_atom's": true, "share": 0.5, "neighbours": "3 Hf at 2.04 to 2.14 Å", "Bader_charge_e": -1.29, "shift_from_the_mean_eV": -0.24}]}], "structure_in_r²SCAN": {"shape": "One La lies on a 7-fold site of Hf, with 7 O at 2.23 to 2.42 Å. One Nb lies on a 7-fold site of Hf, with 7 O at 1.87 to 2.24 Å. Those two atoms are 3.99 Å apart.", "largest_force_eV_per_Å": 0.03, "triplet_above_the_closed_shell_at_this_structure_and_k_point_eV": 3.93, "nearest_and_most_shifted_atoms": {"columns": "atom, x, y and z (Å from the defect's middle), Bader charge (e), and initial-state shift (eV; Hf 4f, Nb 3d and O 1s) from its own site in the perfect crystal, or for one of the defect's own atoms from its reference", "rows": ["La1 -1.435 -1.368 0.200 +2.14 –", "Nb2 1.435 1.369 -0.199 +2.81 -0.37", "O3 -0.157 0.436 -0.493 -1.19 +0.44", "O4 0.320 2.821 0.461 -1.23 +0.65", "O5 2.968 2.410 -1.136 -1.31 +0.38", "O6 2.065 -0.080 1.168 -1.31 +0.31", "O7 0.746 1.967 -2.102 -1.26 +0.23", "O8 2.551 2.360 1.426 -1.33 +0.24", "O9 0.509 -2.384 0.593 -1.29 -0.27", "O10 2.477 -0.218 -1.390 -1.34 +0.11", "O11 -2.262 -2.904 -1.319 -1.34 -0.21", "O12 -0.657 -0.599 2.312 -1.29 -0.31", "O13 -2.692 -2.957 1.503 -1.34 -0.15", "O14 -3.154 -0.081 1.323 -1.35 -0.30", "O15 -2.641 -0.149 -1.514 -1.35 -0.15", "Hf16 -1.038 0.918 -2.415 +2.65 +0.09", "O17 2.705 -2.829 1.477 -1.35 -0.27"]}, "references": {"Nb_Hf(+1)": "One Nb lies on a 7-fold site of Hf, with 7 O at 1.93 to 2.24 Å."}, "primitive_cell_Å": ["5.1136 0.0000 -0.0068", "0.0000 5.1816 0.0000", "-0.8647 0.0000 5.2237"], "supercell_matrix": [[-1, 2, -1], [1, 2, 1], [2, -1, -1]], "nearest_image_Å": 12.4}, "run_times": ["r²SCAN relaxation in VASP, with core levels and a triplet's single point, 2 runs (144 atoms): 909 to 990 s each on 16 vCPUs (AMD EPYC).", "r²SCAN relaxation of the perfect cell in VASP, with core levels and Bader charges (144 atoms): 341 s on 16 vCPUs (AMD EPYC).", "r²SCAN single point in VASP, and its Bader charges in critic2, 3 runs (144 atoms): 223 to 360 s each on 16 vCPUs (AMD EPYC, Intel Xeon).", "r²SCAN single points without a core hole and with each, in VASP, from a semilocal warm-up, 3 runs (144 atoms): 610 to 1,121 s each on 16 vCPUs (AMD EPYC, Intel Xeon).", "HSE06 single point without a core hole, in VASP, from a semilocal warm-up, 3 runs (144 atoms): 1,096 to 1,715 s each on 16 vCPUs (AMD EPYC, Intel Xeon).", "HSE06 single point with a core hole, in VASP, from a semilocal warm-up, 6 runs (144 atoms): 1,254 to 2,070 s each on 16 vCPUs (AMD EPYC, Intel Xeon).", "PBEsol single points without a core hole and with each, in VASP, from a semilocal warm-up, 3 runs (144 atoms): 357 to 689 s each on 16 vCPUs (AMD EPYC).", "PBEsol single point without a core hole, in VASP, from a semilocal warm-up (144 atoms): 222 s on 16 vCPUs (AMD EPYC)."]}